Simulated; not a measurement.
{"formula": "V4Fe3Ru", "space_group": "P4/mmm", "property": "Mössbauer parameters", "of": {"nucleus": "99Ru"}, "method": {"name": "r²SCAN", "program": "dft", "known_error": "In our tests its isomer shifts missed 11 measured ones by 0.06 mm/s on average, of a range of 1.9."}, "notes": ["The parameters are for atoms at rest. Velocities are for the γ ray of 89.4 keV. The coupling is eQVzz, for the excited level's tabulated quadrupole moment Q of +231 mb (Stone, IAEA, INDC(NDS)-0833, 2021).", "The hyperfine field rests on the calculated magnetic order, leaves out its orbital and dipolar parts, which can be as large, and isn't given as a value. In our tests on two oxides, with parallel spins, it was 0.9 and 2.9 times the measured one.", "The isomer shift is against Ru metal, from the density at the nucleus by a straight line that is fitted to the measured shifts of 11 sites. Four of those are complex ions, which we calculated in salts of our own choice. We haven't compared this nucleus's calculated couplings with measured ones.", "The gradients are those of the magnetic state, whose order, uneven filling of the orbitals or slight distortion can give a site a gradient or an asymmetry that the structure's symmetry forbids.", "The remaining notes are on the crystal's structure and ground state.", "r²SCAN puts the magnetic metals Cr, Fe and Co too low in energy beside many of their compounds, so one that has been made can seem unstable, most of all where that element is among its competing phases.", "r²SCAN can give a metal moments that are too large, or that the real one lacks, and can choose the wrong order."], "structure": {"cell": {"a": 4.154, "c": 5.868}, "sites": [["V", "4i", 0, 0.5, 0.2461], ["Fe", "1a", 0, 0, 0], ["Fe", "1b", 0, 0, 0.5], ["Fe", "1c", 0.5, 0.5, 0], ["Ru", "1d", 0.5, 0.5, 0.5]], "relaxed_in": "r²SCAN", "starting_structure": "a calculated one from the Alexandria database"}, "values": {"sites": {"Ru": {"isomer_shift_mm_per_s": 0.35, "quadrupole_coupling_mm_per_s": 0.06, "Vzz_1e21_V_per_m2": 0.78, "asymmetry": 0, "Vzz_axis": "along c", "contact_hyperfine_field_T": null}}}, "ground_state": {"method": "r²SCAN", "program": "dft", "energy_above_hull_meV_per_atom": 117, "magnetic_order": "ferrimagnetic"}, "notes_on_the_results": {"notes": ["At Ru the calculation gives a contact hyperfine field of +23.2 T, counted as positive along the crystal's net spin moment.", "By Löwdin's projections, Ru's d orbitals hold 7.37 electrons, and dxy + dx²−y² − (dxz + dyz)/2 − dz² is 0.00, with z along the axis of Vzz. These counts move charge from anions to cations, so they compare only between sites with like neighbours, and to about 0.03 electron. A positive imbalance makes Vzz more positive, but uneven p orbitals, which aren't counted, often outweigh it."]}, "run_times": {"this_property": ["r²SCAN single point with electric field gradients, 2 runs (8 atoms, spin-polarised): 56 s (3,920 k-points) and 92 s (1,792 k-points) on 16 vCPUs.", "r²SCAN single point (8 atoms, 864 k-points, spin-polarised): 95 s on 4 vCPUs (Intel Xeon).", "Together these used 46 vCPU-minutes."]}}